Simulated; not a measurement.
{"formula": "CdZnTe2", "space_group": "P-4m2", "property": "lattice thermal conductivity", "of": {"temperature_K": 600}, "method": {"name": "the phonons' Boltzmann equation with three-phonon, four-phonon and isotope scattering, and wave-like tunnelling between branches, on forces from r²SCAN+rVV10", "program": "The DFT code, phono3py 4.13 and FourPhonon 1.3, with our own scripts for the force constants", "known_error": "In our tests near 300 K, some in PBEsol, crystals that were too anharmonic for this method or had imaginary modes came out at 0.3 to 4 times the measured value."}, "notes": ["The conductivity is the ordered model's. Scattering by disorder is left out, so the disordered alloy's may be several times lower, above all where it mixes unlike masses.", "Wavevectors q are in the reciprocal axes of the conventional cell.", "The values leave out spin–orbit coupling.", "The remaining notes are on the crystal's structure and ground state.", "The gap in r²SCAN+rVV10 is typically 20 to 30% too narrow, by our tests.", "With spin–orbit coupling a gap in r²SCAN+rVV10 is usually too narrow, so it needn't be nearer the real one than the gap without."], "caution": "Some of these results are doubtful; see the notes after them.", "structure": {"cell": {"a": 4.436, "c": 6.346}, "sites": [["Cd", "1a", 0, 0, 0], ["Zn", "1c", 0.5, 0.5, 0.5], ["Te", "2g", 0, 0.5, 0.2705]], "relaxed_in": "r²SCAN+rVV10", "starting_structure": "an ordered model of a disordered alloy, made by putting other elements into a structure from the Materials Project or the Crystallography Open Database and relaxing it with the learned potential PET-OMat"}, "values": {"conductivity_W_per_m_K": null}, "ground_state": {"method": "r²SCAN+rVV10", "program": "dft", "energy_above_hull_meV_per_atom": 12, "magnetic_order": "none"}, "notes_on_the_results": {"notes": ["The conductivity isn't settled, since in displacements as large as thermal motion's at 600 K the cubic forces are 31.2% of the harmonic ones, and we trust force constants of the lattice at rest only up to 30%. Its phonons' widths are on average 4.1% of their frequencies. The fitted force constants give no imaginary phonon.", "The solution itself came to 2.32 W/(m K), as a mean over directions. That and the figures below may be far off, and count as no values. In our tests, crystals that were too anharmonic mostly came out at 0.4 to 0.9 times their measured conductivities, but CuI at 4 times. The force constants were fitted to the forces in 128 randomly displaced supercells, with Born charges found by perturbation theory with r²SCAN.", "By direction, the solution came to 2.41 W/(m K) in the plane of a and b, and 2.12 along c.", "The heat capacity is 1.32 MJ/(m³ K). In displacements as large as classical thermal motion's, the cubic forces are 31% of the harmonic ones. The strongest bonds set that figure, which says little of a loosely held atom. Over all the modes, most of which carry little heat, the phonons' widths are on average 4.1% of their frequencies, and would be 2.0% without four-phonon scattering. Four-phonon collisions make 36% of the scattering of those that carry the heat.", "Half of the heat is carried by phonons below 30 cm⁻¹, and nine tenths below 77, in a spectrum that reaches 190. Half is carried by free paths of over 38 nm, in modes that hold 1.4% of the heat capacity. Half is carried by phonons that are faster than 1.7 km/s, and half by those that live longer than 22 ps. These medians follow whichever modes still carry the heat, so more scattering can raise them.", "By frequency, in steps of 10 cm⁻¹ from zero, the shares of the heat are 7, 18, 25, 18, 9, 7, 4, 3, 2 and 2%, with 5% above 100. By branch, counted from the lowest at each wavevector, the first 6 carry 25, 27, 24, 6, 14 and 2%, and the other 6 together 1%.", "These are the 8 modes with the largest shares of the heat on this mesh of 3,757 wavevectors, each with its number of equivalent wavevectors, its frequency, speed and lifetime, and their joint share: branch 3 at q = (1/17, 0, 0), ×4, 16 cm⁻¹, 3.6 km/s, 95 ps, 3.7%; branch 3 at q = (1/17, 0, 1/13), ×8, 23 cm⁻¹, 3.7 km/s, 48 ps, 3.3%; branch 3 at q = (1/17, 1/17, 1/13), ×8, 26 cm⁻¹, 3.4 km/s, 48 ps, 2.4%; branch 3 at q = (1/17, 1/17, 0), ×4, 21 cm⁻¹, 3.3 km/s, 64 ps, 1.8%; branch 2 at q = (1/17, 0, 1/13), ×8, 10 cm⁻¹, 1.7 km/s, 110 ps, 1.6%; branch 3 at q = (0, 0, 1/13), ×2, 13 cm⁻¹, 3.3 km/s, 110 ps, 1.6%; branch 1 at q = (1/17, 0, 1/13), ×8, 9 cm⁻¹, 1.5 km/s, 130 ps, 1.4%; branch 2 at q = (2/17, 1/17, 1/13), ×16, 19 cm⁻¹, 2.0 km/s, 45 ps, 1.4%. The modes nearest Γ also stand for the longer waves that the mesh misses, so their shares, and those of the lowest frequencies, depend on the mesh. The four-phonon rates are sampled at random, so the lifetime and share of a mode that is scattered mostly that way can be far off.", "It would be 70% higher without four-phonon scattering, 1% higher with one isotope of each element, and 1% lower by relaxation times, which treat every collision as resisting the flow. Tunnelling between modes gives 4% of it, or 0.08 W/(m K), which is left out of the shares of the heat above. Tunnelling isn't calculated again for any figure in grains, with one isotope or without four-phonon scattering. Our own correction for the longest sound waves, which phono3py's mesh samples poorly, gives 9% of the conductivity. In grains of 100 nm, whose walls scatter every phonon, it is 1.58 W/(m K), or 68% as much.", "At 600 K its phonons are strongly damped. Heat then also shifts their frequencies, which is left out, and can change the value by a third or more.", "A separate calculation of its harmonic spectrum, by frozen waves, found no imaginary mode at its own wavevectors.", "The remaining notes are on the crystal's structure and ground state.", "Another structure of this formula, one from the Materials Project in space group I-42d, lies 8 meV per atom below the crystal."]}, "run_times": {"this_property": ["Drawing of randomly displaced supercells: 1 s on 4 vCPUs (Intel Xeon).", "r²SCAN+rVV10 single point, 82 runs: from 7 s (32 atoms, 2×2×2 k-mesh) to 28 s (32 atoms, 3×3×3 k-mesh) on 16 vCPUs (AMD EPYC), summing to 15 min.", "r²SCAN+rVV10 single point, 50 runs: from 7 s (16 atoms, 2×2×2 k-mesh) to 42 s (20 atoms, 12 k-points) on 4 vCPUs, summing to 15 min.", "r²SCAN DFPT permittivity and Born charges with their ground state (4 atoms, 245 k-points, 700-point k-mesh for the density and further k-points of its own for the field's response): 1.7 min on 4 vCPUs (Intel Xeon Platinum 8375C).", "phono3py and FourPhonon, phonon Boltzmann transport with three-phonon scattering and randomly sampled four-phonon processes, after a fit of force constants to given forces (4 atoms, 3,757 three-phonon q-points): 2.0 min on 16 vCPUs (Intel Xeon).", "Together these used 5.5 vCPU-hours."]}}